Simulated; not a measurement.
{"formula": "Co3Al2Si3O12", "space_group": "Ia-3d", "property": "the thermal expansion, the Grüneisen parameter, and the volume and bulk modulus when warm", "method": {"name": "quasi-harmonic phonons, starting from the crystal as relaxed in r²SCAN+U (U = 2.3 eV on Co)", "program": "The DFT code; the learned potential PET-OMat", "settings": {"functional": "PBEsol", "axes": false}, "run_in": "PBEsol", "in_general": "Phonons at a few wavevectors are calculated with the crystal pulled and pushed, after relaxing it in the chosen functional. Grüneisen's relation gives the expansion, at the volume of 0 K. Further anharmonicity and magnetic disorder are left out. For 50 simple crystals at 300 K, PBEsol and r²SCAN were typically 5–10% off measurement, and one time in ten a quarter off (Adachi, 2009; Corruccini and Gniewek, 1961; others). The DFT code gives the forces and stresses. Our own scripts take the compliance and the phonons by finite differences, and sum over the modes. Learned potentials, on structures that they relaxed, usually guide the choice of wavevectors and swelling."}, "caution": "Some of these results are doubtful; see the notes after them.", "values": {"mean_linear_thermal_expansion_at_300_K_by_PBEsol_in_10⁻⁶/K": null, "mean_linear_thermal_expansion_from_300_to_1000_K_by_PBEsol_in_10⁻⁶/K": null, "mean_Grüneisen_parameter_at_300_K_by_PBEsol": null, "thermal_pressure_coefficient_at_300_K_by_PBEsol_in_MPa/K": null, "Reuss_bulk_modulus_at_300_K_by_PBEsol_in_GPa": null, "heat_capacity_at_constant_pressure_at_300_K_by_PBEsol_in_J/(K·mol_of_atoms)": null, "volume_at_300_K_with_vibrations_by_PBEsol_in_Å³_per_atom": null, "mean_linear_thermal_expansion_at_300_K_in_the_full_quasi-harmonic_approximation_by_PBEsol_in_10⁻⁶/K": null, "share_of_the_positive_part_of_the_expansion_at_300_K_that_modes_with_a_negative_Grüneisen_parameter_cancel_by_PBEsol_in_%": null}, "structure": {"cell": {"a": 11.456}, "sites": [["Co", "24c", 0.125, 0, 0.25], ["Al", "16a", 0, 0, 0], ["Si", "24d", 0.375, 0, 0.25], ["O", "96h", 0.0339, 0.0514, 0.6528]], "relaxed_in": "r²SCAN+U (U = 2.3 eV on Co)", "starting_structure": "a measured one from the Crystallography Open Database"}, "notes_on_the_results": {"notes": ["Thermal expansion, quasi-harmonic to first order, in the DFT code with PBEsol, after relaxing the crystal again in that method, to 9.30 Å³ per atom. Its largest moment there is 2.53 μB, where r²SCAN+U gave 2.68. The expansion isn't settled, since some modes change so steeply with strain that the approximation fails by 300 K, as it does near a soft mode or in a very anharmonic crystal. The mode most at fault lies at 41 cm⁻¹, with 89% of its kinetic energy on Co, and has a Grüneisen parameter of 37.9. Taken at face value it gives a mean linear coefficient of 19.0 × 10⁻⁶/K. The numbers that follow may be far off, and aren't counted as results. The phonons are frozen waves at one special wavevector, in a supercell of 160 atoms, with the crystal pulled and pushed by up to 0.8%. The wavevectors were chosen by the learned potential PET-OMat, which gives 13.2 × 10⁻⁶/K for the mean coefficient, on a structure that the potential relaxed and DFT didn't.", "At 300 K the mean linear coefficient is 19.0 × 10⁻⁶/K. The mean coefficient is 14.2 at 100 K, 17.5 at 200 K, 19.9 at 400 K, 20.4 at 500 K and 21.0 at 700 K. By 1000 K its mean length has changed by over 1.7%, beyond which this first-order theory isn't trusted. At face value, and if the crystal stays solid, it gives 21.3 at 1000 K, 21.4 at 1300 K and an average of 20.7 from 300 to 1000 K, which isn't counted as a result. The modes and the stiffness are kept as at 0 K, so a real crystal's coefficient usually rises further when hot.", "At 300 K the coefficient is the mean Grüneisen parameter, 3.26, times the heat capacity, 3.05 J/(K cm³), over three times the bulk modulus, 174.3 GPa by Reuss's bound, all at the volume that zero-point motion gives at 0 K. The first two multiply to the thermal pressure coefficient, by which the pressure rises at fixed volume: 9.95 MPa/K. The full quasi-harmonic approximation, which lets the crystal soften as it swells, runs away by 300 K. Here the full approximation takes each frequency as a straight line in the strain. In our test on seven cubic crystals, a fifth to a third of its rise over the first-order value came from that simplification.", "The lowest third of the modes, at 170 cm⁻¹ on average and with 44% of their kinetic energy on Co, have a Grüneisen parameter of 6.03, and add 15.9 × 10⁻⁶/K to the mean coefficient. For the middle third (390 cm⁻¹, 73% on O) those are 1.01 and 2.1, and for the highest (755 cm⁻¹, 67% on O) 0.92 and 1.0. Each parameter may be off by 0.4 or more. No mode at these wavevectors has a negative Grüneisen parameter.", "Zero-point motion changes the static crystal's volume by +0.95%, and warming to 300 K by a further +1.31%, which makes 9.51 Å³ per atom. That takes the bulk modulus from the static crystal's 180.9 GPa to 165.4. The heat capacity at 300 K is 17.3 J/(K·mol of atoms) at constant volume, and 18.2 at constant pressure.", "The calculated modes' frequencies follow, in cm⁻¹ at the volume of 0 K, with each one's Grüneisen parameter under an even pressure in brackets. At H: 2 × 40 (39), 4 × 44 (38), 6 × 75 (11), 4 × 93 (9.09), 2 × 95 (4.78), 6 × 104 (4.09), 4 × 138 (1.77), 6 × 138 (2.60), 2 × 161 (2.35), 6 × 172 (2.33), 6 × 182 (1.92), 6 × 223 (2.25), 2 × 233 (1.57), 6 × 246 (1.45), 6 × 247 (1.11), 4 × 259 (0.96), 2 × 261 (1.70), 6 × 263 (1.10), 4 × 289 (1.13), 6 × 290 (1.15), 6 × 309 (1.08), 4 × 335 (1.09), 6 × 345 (1.07), 2 × 362 (0.56), 6 × 365 (0.98), 6 × 392 (0.79), 4 × 400 (0.89), 6 × 407 (0.99), 2 × 427 (0.97), 6 × 431 (1.12), 6 × 441 (1.07), 6 × 458 (0.97), 6 × 491 (0.87), 2 × 493 (0.97), 4 × 500 (1.08), 6 × 507 (0.86), 4 × 567 (0.98), 6 × 568 (0.74), 6 × 578 (1.21), 2 × 591 (1.15), 6 × 603 (0.80), 4 × 830 (1.04), 6 × 836 (0.84), 4 × 852 (0.98), 6 × 854 (0.79), 6 × 863 (0.97), 6 × 873 (0.93), 2 × 898 (0.99), 6 × 931 (0.87), 2 × 941 (0.86), 6 × 974 (0.81).", "In DFT the crystal is stable at the wavevectors that were calculated, near the volume that zero-point motion gives it, and hasn't been tested elsewhere. It is stable throughout the zone in the learned potential PET-OMat, on a structure that the potential relaxed and DFT didn't. Left out are defects, melting and other changes of phase, and any anharmonicity beyond the modes' shift with strain. The spins keep their order at 0 K, so what its loss does to the volume, which makes Invar and other magnets shrink, is left out too."], "on_the_method": {"caveats": ["The full quasi-harmonic approximation, which lets the crystal soften as it swells, runs away by 300 K. Here the full approximation takes each frequency as a straight line in the strain. In our test on seven cubic crystals, a fifth to a third of its rise over the first-order value came from that simplification."]}}, "run_times": {"this_calculation": ["PBEsol single point, 14 runs (80 atoms, spin-polarised): from 30 s (3×3×3 k-mesh) to 2.6 min (5×5×5 k-mesh) on 16 vCPUs, summing to 24 min.", "PBEsol single point, 12 runs (160 atoms, 36 k-points, spin-polarised): 12 to 37 min each on 32 vCPUs, summing to 4.3 h.", "PBEsol relaxation (80 atoms, 3×3×3 k-mesh, spin-polarised, 6 steps): 2.1 min on 16 vCPUs (AMD EPYC).", "The learned potential PET-OMat, relaxation, and quasi-harmonic phonons in supercells (80-atom unit cell): 5.2 min on 16 vCPUs (AMD EPYC).", "Together these used 147 vCPU-hours."]}}